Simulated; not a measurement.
{"property": "core-level binding energies and their shifts (XPS)", "surface": "Mo(110), with half a layer of O in threefold hollows (2×1)", "species": "AlCl3 (aluminium trichloride), adsorbed whole. Its Al is bonded to 1 O of the surface; 2 of its Cl are each bonded to 1 Mo of the surface.", "structure_from": "r²SCAN+rVV10 in our DFT code relaxed it, after a search with a learned potential. It's the lowest structure found in which the adsorbate stays whole, but the search also met a lower product of a reaction. In that functional it lies at -2.22 eV from the clean slab and the free adsorbate.", "series": ["Core levels after adsorption of the methylaluminium chlorides on Mo(110), with half a layer of O in threefold hollows (2×1), changing the number of Cl", "Core levels after adsorption of compounds of Al on Mo(110), with half a layer of O in threefold hollows (2×1), changing the ligands", "Core levels after adsorption of AlCl3 on metals with adsorbed O, changing the metal, with its usual cover of O", "Core levels after adsorption of AlCl3 on the metals, nitrides and oxides that meet in selective deposition, changing the surface"], "slab": "The slab was cut from the bulk crystal, with 4 atomic layers. The lowest 2 are held at the bulk's places. Here its cell has 64 Mo, 8 O, Al and 3 Cl in all, on 1.12 nm², which makes 0.89 of the added species per nm². The pattern of O is borrowed from W(110).", "definition": "A binding energy is the energy that takes one electron out of that atom's core shell, with the other electrons relaxed and the nuclei held, as in the main line of an X-ray photoelectron spectrum (XPS). It counts from the Fermi level. For a shift from a gas, the clean face's work function is added. A shift is this line less the other, so that a positive one is a higher binding energy. Its initial-state part is the change in the depth of the shell's Kohn–Sham level without a hole, and its final-state part is the rest, which is negative where the hole is better screened. Satellites, multiplets and vibrations are left out.", "method": "Plane-wave PAW DFT in VASP 6.6.1, in r²SCAN, RPBE and PBEsol, all on that one structure, with a cutoff of 450 eV, real-space projectors, Gaussian smearing of 0.15 eV, a Γ-centred 3×3 mesh, and the Coulomb kernel cut off across the vacuum. The PAW files are Mo_sv, O, Al_GW and Cl_GW. Each energy is the difference of two self-consistent total energies, with and without the hole (ΔSCF). The hole is spherical and has no spin, and the rest of the core is frozen. The runs have no spin. The electron goes to the Fermi level. Our own classical correction, for a charge and its mirror image with the calculated dipole, takes out the repulsion of the hole's periodic images. Charges are Bader's, from critic2, and count the hole's own. They're only a rough guide to a shift, since a hole makes its atom's basin swell, and the border between two atoms of one element moves easily. So a species' gain of Bader electrons overstates what the hole draws from the slab, most of all where its atom is bonded to the surface. A bond here is a distance within about 0.4 Å of the sum of two covalent radii.", "scale": "The calculation gives only differences, so each functional is made to match one measured line of each element, which no shift depends on: Al 2p3/2 at 72.7 eV from the Fermi level in aluminium (as given by Preobrajenski et al., 2021); Cl 2p3/2 at 207.39 eV in HCl gas (as given by Beach, 1985); Mo 3d5/2 at 227.9 eV from the Fermi level in molybdenum (as given by the X-Ray Data Booklet); O 1s at 539.9 eV in H2O gas (as given by Ozaki et al., 2016).", "known_errors": "Our lab check was on faces of metals, clean and with atoms or small molecules. r²SCAN missed 19 measured shifts of the substrate's own top atoms by 0.07 eV on average, or 20% of their mean size (RPBE by 0.06 eV and PBEsol by 0.06 eV), and by 0.1 at most, and had the right sign in 15 of the 15 of 0.2 eV or more. It missed 34 binding energies by 0.20 eV on average, or 0.05% (RPBE by 0.26 eV and PBEsol by 0.27 eV), and by 0.7 at most. In a change of those from one species or surface to another it missed by 0.29 eV, or 23% of the changes' mean size. That met our own marks. It had no case like this one, with such a species on this sort of substrate, so these values' errors may be larger. The scale of Al is set in a metallic crystal, and carries over to other materials less well. On such scales r²SCAN's binding energies of gases were off from measurements by -0.1 to +0.1 eV for Sn, -1.2 to -0.3 eV for Ti, -1.1 to -0.3 eV for Cr, +0.3 to +0.4 eV for Fe and +0.2 to +0.9 eV for Co (at most 0.3%), and no other element was tested. A distance between such a line and another element's has that error too, and shifts between like compounds should be surer. On the molecules by which we chose the PAW files, r²SCAN's shifts differed on average from those of all-electron PySCF, whose whole core relaxes, by 0.15 eV for Al (6%; 6 molecules; 0.09 eV in the final-state part alone), 0.09 eV for Cl (3%; 7 molecules; 0.03 eV in the final-state part alone), 0.17 eV for Mo (3%; 4 molecules; 0.04 eV in the final-state part alone) and 0.03 eV for O (2%; 8 molecules; 0.05 eV in the final-state part alone). In tests on Al, Cu or Ru, a line moved by 0.02 eV on average and 0.07 at most with the holes twice as far apart, at the same coverage (6 holes, in PBEsol); by 0.01 eV on average and 0.02 at most with a finer k-mesh (6 holes, in PBEsol); by 0.04 eV on average and 0.14 at most with a cutoff of 600 eV and exact projectors (6 holes, in r²SCAN). At the top of a tall species the holes' distance moved one by 0.11 eV. No thicker slab of a metal was tested. No shift of a surface species from a free molecule was checked against measurements, and such a one also has the error of the face's vacuum level. The lines are for this coverage, and include the field of the species in the other cells. In three PBEsol tests outside metals, a quarter of the coverage moved a line by 0.14 to 0.37 eV, or 14 to 27% of the species' change to the vacuum level. A line also depends on its structure: bonds 0.02 Å shorter moved one molecule's Hf 4f by 0.22 eV.", "substrate": {"about": "Its own lines are of a hole in a supercell of 64 atoms of the bulk crystal, at the slab's calculated lattice. The scales' crystals have lattices of their own, so even a pure metal's line can differ a little from the one that sets its scale.", "binding_energy_eV": {"Mo 3d5/2": {"r²SCAN": 227.9, "RPBE": 227.9, "PBEsol": 227.9}}, "clean_face's_work_function_eV": {"r²SCAN": 5.09, "RPBE": 4.9, "PBEsol": 5.16}, "work_function_with_the_species_in_r²SCAN_eV": 5.33}, "lines": [{"line": "Al 2p3/2", "atom": "Al1", "which_is": "Al in AlCl3, bonded to 3 Cl, and to O of the surface", "atoms_like_it_with_itself": 1, "bond_lengths_ang": {"Cl": [2.07, 2.2, 2.2], "surface O": [1.78]}, "height_over_the_clean_face's_outermost_heavy_atom_ang": 1.7, "binding_energy_eV": {"r²SCAN": 75.11, "RPBE": 74.98, "PBEsol": 74.82}, "shifts": [{"from": "free AlCl3's Al bonded to 3 Cl", "eV": {"r²SCAN": -2.44, "RPBE": -2.51, "PBEsol": -2.43}, "initial-state_part_in_r²SCAN_eV": -0.27, "final-state_part_in_r²SCAN_eV": -2.17}], "in_r²SCAN": {"bader_charge_without_and_with_the_hole_e": [2.41, 2.58], "species'_gain_of_bader_electrons_with_the_hole": 0.48, "correction_for_the_hole's_images_already_included_eV": -0.06}}, {"line": "Cl 2p3/2", "atom": "Cl2", "which_is": "Cl in AlCl3, bonded to Al, and to Mo of the surface", "atoms_like_it_with_itself": 2, "bond_lengths_ang": {"Al": [2.2], "surface Mo": [2.68]}, "height_over_the_clean_face's_outermost_heavy_atom_ang": 1.6, "binding_energy_eV": {"r²SCAN": 199.19, "RPBE": 199.2, "PBEsol": 199.18}, "shifts": [{"from": "free AlCl3's Cl bonded to Al", "eV": {"r²SCAN": -2.14, "RPBE": -2.24, "PBEsol": -2.1}, "initial-state_part_in_r²SCAN_eV": 0.47, "final-state_part_in_r²SCAN_eV": -2.61}], "in_r²SCAN": {"bader_charge_without_and_with_the_hole_e": [-0.74, -0.08], "species'_gain_of_bader_electrons_with_the_hole": 0.35, "range_of_the_like_atoms'_initial-state_shifts_from_this_one_eV": [0.0, 0.07], "correction_for_the_hole's_images_already_included_eV": -0.05}}, {"line": "Cl 2p3/2", "atom": "Cl3", "which_is": "Cl in AlCl3, bonded to Al", "atoms_like_it_with_itself": 1, "bond_lengths_ang": {"Al": [2.07]}, "height_over_the_clean_face's_outermost_heavy_atom_ang": 3.4, "binding_energy_eV": {"r²SCAN": 199.45, "RPBE": 199.5, "PBEsol": 199.41}, "shifts": [{"from": "free AlCl3's Cl bonded to Al", "eV": {"r²SCAN": -1.89, "RPBE": -1.94, "PBEsol": -1.88}, "initial-state_part_in_r²SCAN_eV": -0.39, "final-state_part_in_r²SCAN_eV": -1.5}], "in_r²SCAN": {"bader_charge_without_and_with_the_hole_e": [-0.79, 0.01], "species'_gain_of_bader_electrons_with_the_hole": 0.32, "correction_for_the_hole's_images_already_included_eV": -0.29}}, {"line": "Mo 3d5/2", "atom": "Mo4", "which_is": "surface Mo bonded to O and 10 Mo, and to Cl of the species", "atoms_like_it_with_itself": 2, "bond_lengths_ang": {"O": [2.25], "Mo": "2.55 to 3.30", "species Cl": [2.77]}, "height_over_the_clean_face's_outermost_heavy_atom_ang": -1.1, "binding_energy_eV": {"r²SCAN": 227.91, "RPBE": 227.89, "PBEsol": 227.9}, "shifts": [{"from": "the substrate's own line", "eV": {"r²SCAN": 0.02, "RPBE": 0.0, "PBEsol": 0.01}, "initial-state_part_in_r²SCAN_eV": 0.19, "final-state_part_in_r²SCAN_eV": -0.17}], "in_r²SCAN": {"bader_charge_without_and_with_the_hole_e": [0.31, -0.12], "range_of_the_like_atoms'_initial-state_shifts_from_this_one_eV": [0.0, 0.16], "correction_for_the_hole's_images_already_included_eV": 0.0}}, {"line": "O 1s", "atom": "O5", "which_is": "surface O bonded to 3 Mo, and to Al of the species", "atoms_like_it_with_itself": 1, "bond_lengths_ang": {"Mo": [2.11, 2.13, 2.25], "species Al": [1.78]}, "height_over_the_clean_face's_outermost_heavy_atom_ang": 0.2, "binding_energy_eV": {"r²SCAN": 531.09, "RPBE": 531.07, "PBEsol": 531.29}, "in_r²SCAN": {"bader_charge_without_and_with_the_hole_e": [-1.37, -0.89], "correction_for_the_hole's_images_already_included_eV": -0.01}}], "agreement_of_the_functionals": {"shifts_whose_sign_they_agree_on": 3, "shifts_whose_sign_they_disagree_on": 0, "other_shifts_within_0.1_eV_of_zero_in_one_or_more": 1, "their_mean_span": "0.08 eV, or 5% of the shifts' mean size"}, "clean_face's_top_atoms'_binding_energies_in_r²SCAN_eV": ["O bonded to 3 Mo, 0.0 Å deep: 530.12", "Mo bonded to 2 O and 10 Mo, 1.1 Å deep: 228.29", "Mo bonded to O and 10 Mo, 1.2 Å deep: 228.05", "Mo bonded to 14 Mo, 3.4 Å deep: 228.01"], "structure": {"about": "In Å, with z along the outward normal. The atoms with lines are numbered, and the rest of the species and the slab's nearest atoms follow.", "cell_ang": [[10.891, 0.0, 0.0], [-3.63, 10.268, 0.0], [0.0, 0.0, 22.0]], "atoms": ["Al1 0.00 0.00 0.00", "Cl2 -1.86 1.17 -0.15", "Cl3 1.17 0.41 1.66", "Mo4 -0.66 -1.08 -2.84", "O5 0.88 -0.05 -1.55", "Cl -0.88 -2.00 -0.24", "Mo 1.38 1.52 -2.86", "Mo 2.26 -1.06 -2.80", "Mo -3.21 -1.10 -2.84", "Mo -1.39 -2.32 -5.08", "Mo -1.51 1.56 -2.78", "Mo 0.34 -3.56 -2.87", "O 0.08 2.51 -1.71", "Mo 0.43 0.26 -5.01", "O 1.77 -2.70 -1.70", "Mo -2.28 0.26 -5.06", "Mo -2.29 -3.67 -2.85", "Mo 1.33 -2.31 -5.01", "O -3.73 -2.73 -1.73", "O -4.62 -0.15 -1.72", "Mo -4.10 1.48 -2.83"]}, "run_times": ["the ground state of a slab in VASP, in PBEsol and then RPBE and then r²SCAN (76 atoms): 3,126 s on 16 vCPUs (AMD EPYC).", "a core hole of a slab in VASP, in PBEsol and then RPBE and then r²SCAN, 5 runs (76 atoms): 1,903 to 4,369 s each on 16 vCPUs (AMD EPYC, Intel Xeon)."]}